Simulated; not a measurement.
{"series": "Capture at the levels of Hg_Si in 4H-SiC", "what_changes": "the charge", "about": "These values are gathered from the members' own records, and the series may have further members that aren't given here. A pair of members is compared in the methods that have both. The methods disagree on it if two put it in opposite orders, each by more than any stated margin, and it's otherwise too close to tell if one is within that margin. Signs are counted likewise. A percentage is null where the mean size is within the margin. Agreement between methods doesn't show that they're right.", "quantities": [{"quantity": "the level above the valence band, in eV", "methods_and_checks": ["DFT, in supercells of 120 to 224 sites, with the screened hybrid HSE06, r²SCAN with 1/ε∞ of exact exchange (DD-r²SCAN), the middle-range hybrid HISS and plain r²SCAN. Each has its own band edges and its own curves, along the line between the two charges' minima. A small v is a vacancy. HSE06's levels passed their lab check, missing 55 measured ones, mostly in Si, Ge and GaN, by 0.13 eV on average (10% of the gap), while HISS's and r²SCAN's failed it. HSE06's differences within a host missed by 0.14 eV, nearly their own mean size, its only three in oxides were about 0.4 eV too shallow, and no gate oxide or silicon nitride was checked."], "members": [{"member": "(+1/0)", "note": "It lies on the hexagonal site of Si.", "HSE06": 0.53, "DD-r²SCAN": 0.71, "HISS": 0.79, "r²SCAN": 0.27}, {"member": "(0/-1)", "note": "It lies on the hexagonal site of Si. Its own record has further notes.", "HSE06": 1.05, "DD-r²SCAN": 1.22, "HISS": 1.29, "r²SCAN": 0.79}, {"member": "(-1/-2)", "note": "It lies on the hexagonal site of Si.", "HSE06": 1.54, "HISS": 1.81, "r²SCAN": 1.28}]}, {"quantity": "the mean of the two charges' relaxation energies, in eV", "methods_and_checks": ["DFT, in supercells of 120 to 224 sites, with the screened hybrid HSE06, r²SCAN with 1/ε∞ of exact exchange (DD-r²SCAN), the middle-range hybrid HISS and plain r²SCAN. Each has its own band edges and its own curves, along the line between the two charges' minima. A small v is a vacancy. These missed their lab check: 20 in HSE06, mostly in GaN, were too large by 0.17 eV on average (53% of their mean), as an offset and not a factor, though changes within a host were good to 28%."], "members": [{"member": "(+1/0)", "note": "It lies on the hexagonal site of Si.", "HSE06": 0.27, "DD-r²SCAN": 0.28, "HISS": 0.31}, {"member": "(0/-1)", "note": "It lies on the hexagonal site of Si. Its own record has further notes.", "HSE06": 0.28, "DD-r²SCAN": 0.3, "HISS": 0.34}, {"member": "(-1/-2)", "note": "It lies on the hexagonal site of Si.", "HSE06": 0.29, "DD-r²SCAN": 0.31, "HISS": 0.35, "r²SCAN": 0.25}]}, {"quantity": "the classical barrier to capturing an electron, in eV, where the level is in the gap and the curves give one under 2.5", "methods_and_checks": ["DFT, in supercells of 120 to 224 sites, with the screened hybrid HSE06, r²SCAN with 1/ε∞ of exact exchange (DD-r²SCAN), the middle-range hybrid HISS and plain r²SCAN. Each has its own band edges and its own curves, along the line between the two charges' minima. A small v is a vacancy. These missed their lab check: half of 16 in HSE06 were 0.12 to 2.3 eV where the measured activation energy is under 0.09, so a high one doesn't show that the real capture is slow."], "members": [{"member": "(+1/0)", "note": "It lies on the hexagonal site of Si. HSE06's is over 2.5."}, {"member": "(0/-1)", "note": "It lies on the hexagonal site of Si. Its own record has further notes. HSE06's is over 2.5. HISS's and r²SCAN's rest on an extended curve."}, {"member": "(-1/-2)", "note": "It lies on the hexagonal site of Si."}]}, {"quantity": "the classical barrier to capturing a hole, in eV, where the level is in the gap and the curves give one under 2.5", "methods_and_checks": ["DFT, in supercells of 120 to 224 sites, with the screened hybrid HSE06, r²SCAN with 1/ε∞ of exact exchange (DD-r²SCAN), the middle-range hybrid HISS and plain r²SCAN. Each has its own band edges and its own curves, along the line between the two charges' minima. A small v is a vacancy. These missed their lab check: half of 16 in HSE06 were 0.12 to 2.3 eV where the measured activation energy is under 0.09, so a high one doesn't show that the real capture is slow."], "members": [{"member": "(+1/0)", "note": "It lies on the hexagonal site of Si.", "HSE06": 0.08, "r²SCAN": 0.0}, {"member": "(0/-1)", "note": "It lies on the hexagonal site of Si. Its own record has further notes. HSE06's, DD-r²SCAN's, HISS's and r²SCAN's rest on an extended curve."}, {"member": "(-1/-2)", "note": "It lies on the hexagonal site of Si. HSE06's, DD-r²SCAN's, HISS's and r²SCAN's rest on an extended curve."}]}]}